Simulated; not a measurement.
{"formula": "PdSe2", "space_group": "P2_1/c", "property": "point defect", "of": {"defect": "As on Se's site"}, "method": {"name": "HSE06 supercell at one k-point, with the atoms held where r²SCAN+rVV10 left them after a search in PBEsol, and corrected for its size", "program": "VASP 6.6.1, with our DFT code for the band gap and the permittivities, and pydefect 0.10.1 for the correction"}, "notes": ["Charges from +1 to −1 were calculated, in a supercell of 48 atoms whose images lie 10.1 Å apart. There, at one mean-value k-point, away from Γ, VASP relaxed nine defect structures with PBEsol, and then, with r²SCAN+rVV10, the best at each charge that the defect held. A relaxation stops, often at its first step in the second functional, once it is predicted to gain under 4 meV more in the first or 8 meV in the second, and that gain is counted. One that runs out of steps may have up to 50 meV left. The size correction (after Kumagai and Oba) uses a static permittivity of 9.0 to 18.1 by axis.", "This method has missed carriers that trap themselves on low-spin Co in its oxides, so it may miss one on Pd here, and a level near a band edge may in truth be deeper.", "Only the nearest neighbours are listed, so longer bonds may be left out."], "caution": "Some of these results are doubtful; see the notes after them.", "structure": {"cell": {"a": 4.176, "b": 5.723, "c": 5.88, "beta": 110.62}, "sites": [["Pd", "2a", 0, 0, 0], ["Se", "4e", 0.191, 0.1098, 0.6658]], "relaxed_in": "r²SCAN+rVV10", "starting_structure": "a calculated one from the Alexandria database"}, "values": {"host_band_gap_eV": 1.04, "stable_charges": [1, 0, -1], "transition_levels": [{"charges": "+1/0", "above_valence_band_eV": 0.07, "below_conduction_band_eV": 0.97}, {"charges": "0/-1", "above_valence_band_eV": 0.41, "below_conduction_band_eV": 0.62}]}, "ground_state": {"method": "r²SCAN+rVV10", "program": "our DFT code", "energy_above_hull_meV_per_atom": 10, "magnetic_order": "none"}, "notes_on_the_results": {"notes": ["VASP then ran HSE06 on three of the defect's structures and on the perfect cell, with the atoms held. Those are the states that were stable in r²SCAN or might become so, and the hybrid hasn't tested any other charge. The valence-band top is the perfect cell's highest level, moved by r²SCAN's step from its k-point to the true top, and the gap of 1.0 eV is HSE06's by our DFT code.", "As the Fermi level rises through the gap, the defect's charge goes from +1 to 0, then −1. (+1/0) lies 0.07 eV above the valence-band top and 0.97 eV below the conduction-band bottom. (0/−1) lies 0.41 eV above the valence-band top and 0.62 eV below the conduction-band bottom.", "Counting from the valence-band top, the study from r²SCAN+rVV10's energies, in the same gap, has (+1/0) at 0.23 eV; (0/−1) at 0.52 eV. Not all of that study's levels are settled.", "At a charge of −1, it has 1 Se at 2.43 Å and 2 Pd at 2.45 to 2.48 Å, where Se had 1 Se at 2.40 Å and 2 Pd at 2.45 Å. At a charge of 0, with one unpaired electron and 42% of the atoms' spin on one As and one Pd, it has 3 Pd at 2.40 to 2.83 Å and 1 Se at 2.41 Å, where Se had 1 Se at 2.40 Å and 2 Pd at 2.45 Å. At a charge of +1, it has 1 Se at 2.36 Å and 3 Pd at 2.38 to 2.70 Å, where Se had 1 Se at 2.40 Å and 2 Pd at 2.45 Å, and lies 0.3 Å off the site.", "The level (+1/0) lies so near the valence-band top that the charge +1 may not be stable.", "The remaining notes are on the crystal's structure and ground state.", "The crystal lies 10 meV per atom above another structure of this formula, one built by analogy with a form of PtSe₂, in space group P-3m1.", "In r²SCAN+rVV10, a gap as narrow as this crystal's is often half the real one, or less."], "on_the_method": {"known_error": "Only two deep acceptors' levels were checked, which were 0.06 and 0.13 eV deeper than measured."}}, "run_times": {"this_property": ["Our DFT code, r²SCAN single point, 2 runs (6 atoms): 7 s (72 k-points) and 16 s (320 k-points) on 4 vCPUs (AMD EPYC).", "Our DFT code, r²SCAN single point with band energies (6 atoms, 162 k-points, bands at 277 k-points): 10 s on 16 vCPUs (AMD EPYC).", "Our DFT code, r²SCAN single point with band energies, 2 runs (6 atoms, 162 k-points): 10 s (bands at 15 k-points) and 12 s (bands at 44 k-points) on 4 vCPUs (AMD EPYC).", "Our DFT code, HSE06 single point with band energies (6 atoms, 126 k-points, bands at 8 k-points): 2.4 min on 16 vCPUs (Intel Xeon).", "Our DFT code, r²SCAN single point with band energies (6 atoms, 160 k-points, bands at 4 k-points): 16 s on 4 vCPUs (Intel Xeon).", "Our DFT code, r²SCAN DFPT Γ-point phonons, permittivity and Born charges with their ground state (6 atoms, 320 k-points, further k-points of its own for the field's response): 1.8 min on 16 vCPUs (Intel Xeon).", "pydefect, finite-size charge corrections, 10 runs: 2 to 3 s each on 4 vCPUs (AMD EPYC), summing to 24 s.", "Its runs, timed or not, include those on the perfect crystal, and the semilocal search for the defect's structures."]}}